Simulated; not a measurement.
{"series": "Responses to fields and strains: Hf0.5Zr0.5O2 with 2 X on cation sites, 2 Gd on cation sites and 2 anion vacancies, in a cell of 32 formula units, stress-free", "what_changes": "the element X", "about": "These values are gathered from the members' own records, and the series may have further members that aren't given here. A pair of members is compared in the methods that have both. The methods disagree on it if two put it in opposite orders, each by more than any stated margin, and it's otherwise too close to tell if one is within that margin. Signs are counted likewise. A percentage is null where the mean size is within the margin. Agreement between methods doesn't show that they're right.", "quantities": [{"quantity": "the polar phase's mean static permittivity", "methods_and_checks": ["DFT, for one domain at 0 K, from structures that the learned potential PET-MAD proposed. Each functional has its own relaxations. Against measurements, the static permittivity of stress-free cells in r²SCAN+rVV10 had errors of −31 to +145% (8 values) in HfO2 and its alloys and −11 to +27% (6 values) in ZrO2 and its alloys."], "members": [{"member": "La", "r²SCAN+rVV10": 24.2, "r²SCAN": 25.1, "PBEsol": 25.8, "LDA": 24.6, "HSE06": 24.4}, {"member": "Al", "note": "Its own record lists a doubt. The polar phase's ions don't respond linearly to fields of ±1 MV/cm in r²SCAN+rVV10, so its linear values may hold only for much smaller ones.", "r²SCAN+rVV10": 29.3, "r²SCAN": 29.6, "PBEsol": 27.8, "LDA": 31.4}, {"member": "Y", "r²SCAN+rVV10": 24.0, "r²SCAN": 24.4, "PBEsol": 25.7, "LDA": 24.8, "HSE06": 23.8}], "agreement": {"margin": 0.3, "all methods": {"on_each_member's_sign": {"agree": 3, "disagree": 0}, "on_each_pair's_order": {"agree": 2, "disagree": 0, "too_close_to_tell": 1}}, "r²SCAN against r²SCAN+rVV10": {"on_each_member's_sign": {"agree": 3, "disagree": 0}, "on_each_pair's_order": {"agree": 2, "disagree": 0, "too_close_to_tell": 1}, "mean_difference": 0.533, "mean_absolute_difference_as_percent_of_the_mean_size": 2.1, "mean_absolute_difference_in_changes_between_members_as_percent_of_their_mean_size": 11.3}, "PBEsol against r²SCAN+rVV10": {"on_each_member's_sign": {"agree": 3, "disagree": 0}, "on_each_pair's_order": {"agree": 2, "disagree": 0, "too_close_to_tell": 1}, "mean_difference": 0.6, "mean_absolute_difference_as_percent_of_the_mean_size": 6.2, "mean_absolute_difference_in_changes_between_members_as_percent_of_their_mean_size": 60.4}, "LDA against r²SCAN+rVV10": {"on_each_member's_sign": {"agree": 3, "disagree": 0}, "on_each_pair's_order": {"agree": 2, "disagree": 0, "too_close_to_tell": 1}, "mean_difference": 1.1, "mean_absolute_difference_as_percent_of_the_mean_size": 4.3, "mean_absolute_difference_in_changes_between_members_as_percent_of_their_mean_size": 32.1}, "HSE06 against r²SCAN+rVV10": {"on_each_member's_sign": {"agree": 2, "disagree": 0}, "on_each_pair's_order": {"agree": 0, "disagree": 0, "too_close_to_tell": 1}, "mean_difference": 0.0, "mean_absolute_difference_as_percent_of_the_mean_size": 0.8, "mean_absolute_difference_in_changes_between_members_as_percent_of_their_mean_size": null}}}, {"quantity": "the polar phase's e33, in C/m²", "methods_and_checks": ["DFT, for one domain at 0 K, from structures that the learned potential PET-MAD proposed. Each functional has its own relaxations. Signs are for an axis along the polarisation, as counted from the fluorite structure. This quantity wasn't checked against measurements in HfO2 or ZrO2."], "members": [{"member": "La", "r²SCAN": -0.83, "PBEsol": -0.9, "LDA": -1.14, "HSE06": -0.75}, {"member": "Al", "note": "Its own record lists a doubt. The polar phase's ions don't respond linearly to fields of ±1 MV/cm in r²SCAN+rVV10, so its linear values may hold only for much smaller ones.", "r²SCAN": -1.89, "PBEsol": -1.97, "LDA": -3.12}, {"member": "Y", "r²SCAN": -0.65, "PBEsol": -0.66, "LDA": -0.87, "HSE06": -0.57}]}, {"quantity": "the polar phase's d33 with its plane clamped, in pm/V", "methods_and_checks": ["DFT, for one domain at 0 K, from structures that the learned potential PET-MAD proposed. Each functional has its own relaxations. Signs are for an axis along the polarisation, as counted from the fluorite structure. This quantity wasn't checked against measurements in HfO2 or ZrO2."], "members": [{"member": "La", "r²SCAN": -2.18, "PBEsol": -2.49, "LDA": -3.06, "HSE06": -1.91}, {"member": "Al", "note": "Its own record lists a doubt. The polar phase's softest strain has a modulus of 42 GPa in r²SCAN+rVV10, 44 GPa in r²SCAN, 46 GPa in PBEsol and 12 GPa in LDA, so the constants d that involve it are uncertain. The polar phase's ions don't respond linearly to fields of ±1 MV/cm in r²SCAN+rVV10, so its linear values may hold only for much smaller ones.", "r²SCAN": -5.56, "PBEsol": -6.32, "LDA": -15.26}, {"member": "Y", "r²SCAN": -1.6, "PBEsol": -1.59, "LDA": -2.12, "HSE06": -1.35}]}, {"quantity": "the tetragonal phase's mean static permittivity", "methods_and_checks": ["DFT, for one domain at 0 K, from structures that the learned potential PET-MAD proposed. Each functional has its own relaxations. Against measurements, the static permittivity of stress-free cells in r²SCAN+rVV10 had errors of −31 to +145% (8 values) in HfO2 and its alloys and −11 to +27% (6 values) in ZrO2 and its alloys."], "members": [{"member": "La", "note": "In every method the tetragonal cell has distorted with the cell's own period, and only 43 to 76% of the Hf and Zr that could have eight bonds keep them. That can halve its permittivity.", "r²SCAN+rVV10": 37.7, "r²SCAN": 39.3, "PBEsol": 39.2, "LDA": 34.5, "HSE06": 37.4}, {"member": "Al", "note": "In every method the tetragonal cell has distorted with the cell's own period, and only 38 to 43% of the Hf and Zr that could have eight bonds keep them. That can halve its permittivity.", "r²SCAN+rVV10": 26.9, "r²SCAN": 27.7, "PBEsol": 28.7, "LDA": 26.9, "HSE06": 26.9}, {"member": "Y", "note": "In r²SCAN+rVV10 it's nearer to the cubic phase than to the tetragonal one. In every method the tetragonal cell has distorted with the cell's own period, and only 62% of the Hf and Zr that could have eight bonds keep them. That can halve its permittivity.", "r²SCAN+rVV10": 29.3, "r²SCAN": 31.5, "PBEsol": 31.6, "LDA": 28.0, "HSE06": 29.5}], "agreement": {"margin": 0.3, "all methods": {"on_each_member's_sign": {"agree": 3, "disagree": 0}, "on_each_pair's_order": {"agree": 3, "disagree": 0}}, "r²SCAN against r²SCAN+rVV10": {"on_each_member's_sign": {"agree": 3, "disagree": 0}, "on_each_pair's_order": {"agree": 3, "disagree": 0}, "mean_difference": 1.53, "mean_absolute_difference_as_percent_of_the_mean_size": 4.9, "mean_absolute_difference_in_changes_between_members_as_percent_of_their_mean_size": 13.0}, "PBEsol against r²SCAN+rVV10": {"on_each_member's_sign": {"agree": 3, "disagree": 0}, "on_each_pair's_order": {"agree": 3, "disagree": 0}, "mean_difference": 1.87, "mean_absolute_difference_as_percent_of_the_mean_size": 6.0, "mean_absolute_difference_in_changes_between_members_as_percent_of_their_mean_size": 7.4}, "LDA against r²SCAN+rVV10": {"on_each_member's_sign": {"agree": 3, "disagree": 0}, "on_each_pair's_order": {"agree": 3, "disagree": 0}, "mean_difference": -1.5, "mean_absolute_difference_as_percent_of_the_mean_size": 4.8, "mean_absolute_difference_in_changes_between_members_as_percent_of_their_mean_size": 29.6}, "HSE06 against r²SCAN+rVV10": {"on_each_member's_sign": {"agree": 3, "disagree": 0}, "on_each_pair's_order": {"agree": 3, "disagree": 0}, "mean_difference": -0.0333, "mean_absolute_difference_as_percent_of_the_mean_size": 0.5, "mean_absolute_difference_in_changes_between_members_as_percent_of_their_mean_size": 4.6}}}, {"quantity": "the monoclinic phase's mean static permittivity", "methods_and_checks": ["DFT, for one domain at 0 K, from structures that the learned potential PET-MAD proposed. Each functional has its own relaxations. Against measurements, the static permittivity of stress-free cells in r²SCAN+rVV10 had errors of −31 to +145% (8 values) in HfO2 and its alloys and −11 to +27% (6 values) in ZrO2 and its alloys."], "members": [{"member": "La", "r²SCAN+rVV10": 19.6, "r²SCAN": 20.2, "PBEsol": 20.6, "LDA": 19.4, "HSE06": 19.5}, {"member": "Al", "note": "Its own record lists a doubt. Of two searches for the stress-free monoclinic phase, before any neutral vacancy was added, the less distorted cell was kept, which lay 11% of the way to another phase or variant. The other, at 28%, was 6 meV per formula unit lower in r²SCAN+rVV10.", "r²SCAN+rVV10": 18.4, "r²SCAN": 18.8, "PBEsol": 19.8, "LDA": 18.8, "HSE06": 18.2}, {"member": "Y", "r²SCAN+rVV10": 18.2, "r²SCAN": 18.7, "PBEsol": 19.2, "LDA": 18.1, "HSE06": 18.0}], "agreement": {"margin": 0.2, "all methods": {"on_each_member's_sign": {"agree": 3, "disagree": 0}, "on_each_pair's_order": {"agree": 2, "disagree": 0, "too_close_to_tell": 1}}, "r²SCAN against r²SCAN+rVV10": {"on_each_member's_sign": {"agree": 3, "disagree": 0}, "on_each_pair's_order": {"agree": 2, "disagree": 0, "too_close_to_tell": 1}, "mean_difference": 0.5, "mean_absolute_difference_as_percent_of_the_mean_size": 2.7, "mean_absolute_difference_in_changes_between_members_as_percent_of_their_mean_size": 14.3}, "PBEsol against r²SCAN+rVV10": {"on_each_member's_sign": {"agree": 3, "disagree": 0}, "on_each_pair's_order": {"agree": 2, "disagree": 0, "too_close_to_tell": 1}, "mean_difference": 1.13, "mean_absolute_difference_as_percent_of_the_mean_size": 6.0, "mean_absolute_difference_in_changes_between_members_as_percent_of_their_mean_size": 28.6}, "LDA against r²SCAN+rVV10": {"on_each_member's_sign": {"agree": 3, "disagree": 0}, "on_each_pair's_order": {"agree": 2, "disagree": 0, "too_close_to_tell": 1}, "mean_difference": 0.0333, "mean_absolute_difference_as_percent_of_the_mean_size": 1.2, "mean_absolute_difference_in_changes_between_members_as_percent_of_their_mean_size": 42.9}, "HSE06 against r²SCAN+rVV10": {"on_each_member's_sign": {"agree": 3, "disagree": 0}, "on_each_pair's_order": {"agree": 2, "disagree": 0, "too_close_to_tell": 1}, "mean_difference": -0.167, "mean_absolute_difference_as_percent_of_the_mean_size": 0.9, "mean_absolute_difference_in_changes_between_members_as_percent_of_their_mean_size": 7.1}}}]}